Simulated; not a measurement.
{"series": "Cu(111) | 7 atomic planes of Ta-terminated rock-salt TaN(111) | another conductor", "what_changes": "that conductor, and with it the match of the lattices", "about": "These values are gathered from the members' own records, and the series may have further members that aren't given here. A pair of members is compared in the methods that have both. The methods disagree on it if two put it in opposite orders, each by more than any stated margin, and it's otherwise too close to tell if one is within that margin. Signs are counted likewise. A percentage is null where the mean size is within the margin. Agreement between methods doesn't show that they're right.", "quantities": [{"quantity": "the specific resistance at 300 K, in fΩ m²", "methods_and_checks": [{"for": ["Cu(111)", "Mo(110)", "Rh(111)", "Ru(0001)", "W(110)"], "about": "Landauer transmission at zero bias between perfect leads, by plane-wave DFT, with every method on one structure. The value is 1/G − (1/G₁ + 1/G₂)/2, where G₁ and G₂ are the ballistic conductances of the two leads alone. This method missed its lab check. On sharp joins of 27 pairs of elemental metals, the main method differed from the resistances measured in cold, mostly sputtered multilayers by a factor of 1.8 on average, with 16 too high, and several off by over threefold. A magnet counted by a quarter of the sum of its two spins' resistances. Without the 4 pairs that mix most in those samples the mean factor was 1.6. Where two pairs' measurements differ by over 75%, it ordered them rightly 83% of the time. Through a layer of h-BN it was many orders of magnitude under the one measurement, whose transferred sheet may not have been in clean contact. We found no usable measurement for a conducting liner, a residue or a compound's join."}, {"for": ["Co(0001)"], "about": "Landauer transmission at zero bias between perfect leads, by plane-wave DFT, with every method on one structure. The value is 1/G − (1/G₁ + 1/G₂)/2, where G₁ and G₂ are the ballistic conductances of the two leads alone. In a magnet each spin's resistance is found alone, and the two are combined in parallel. This method missed its lab check. On sharp joins of 27 pairs of elemental metals, the main method differed from the resistances measured in cold, mostly sputtered multilayers by a factor of 1.8 on average, with 16 too high, and several off by over threefold. A magnet counted by a quarter of the sum of its two spins' resistances. Without the 4 pairs that mix most in those samples the mean factor was 1.6. Where two pairs' measurements differ by over 75%, it ordered them rightly 83% of the time. Through a layer of h-BN it was many orders of magnitude under the one measurement, whose transferred sheet may not have been in clean contact. We found no usable measurement for a conducting liner, a residue or a compound's join."}], "members": [{"member": "Cu(111)", "note": "13:9:13 cells of Cu:TaN:Cu, with their closest rows of metal atoms 14° apart and strains of up to 1.5%. Other forms, in r²SCAN: 1.98 (0.00 J/m² higher). These values are for the TaN's ideal Ta face. The lowest form that we found with N moved out from beneath such a face (2 N at the lower face and 2 N at the upper face, where each plane has 9 sites) is 0.63 J/m² lower in r²SCAN (8% of the two interfaces' summed works). Its resistance in fΩ m² is 3.26 in r²SCAN, 3.02 in PBEsol and 3.39 in LAK. That form also has the other twin and another number of atoms at a conductor's face.", "r²SCAN": 2.15, "PBEsol": 2.08, "LAK": 2.22}, {"member": "Co(0001)"}, {"member": "Mo(110)", "note": "10:9:12 cells of Mo:TaN:Cu, with their closest rows of metal atoms 0° and 29° apart and strains of up to 3.8%. Other forms, in r²SCAN: 2.83 (0.02 J/m² higher). These values are for the TaN's ideal Ta face. The lowest form that we found with N moved out from beneath such a face (3 N at the lower face and 3 N at the upper face, where each plane has 9 sites) is 0.52 J/m² lower in r²SCAN (5% of the two interfaces' summed works). Its resistance in fΩ m² is 3.1 in r²SCAN, 2.85 in PBEsol and 3.29 in LAK.", "r²SCAN": 2.95, "PBEsol": 2.81, "LAK": 3.05}, {"member": "Rh(111)", "note": "12:9:13 cells of Rh:TaN:Cu, with their closest rows of metal atoms 30° and 14° apart and strains of up to 1.2%. The TaN is partly rebuilt, with its atoms 0.2 Å from its crystal's sites on average, and up to 1.6 Å. These values are for the TaN's ideal Ta face. The lowest form that we found with N moved out from beneath such a face (3 N at the upper face, where each plane has 9 sites) is 0.41 J/m² lower in r²SCAN (10% of that interface's work). Its resistance in fΩ m² is 2.55 in r²SCAN, 2.36 in PBEsol and 2.67 in LAK. Some atoms of a conductor's face have also moved by over 1 Å in it.", "r²SCAN": 2.49, "PBEsol": 2.34, "LAK": 2.55}, {"member": "Ru(0001)", "note": "12:9:13 cells of Ru:TaN:Cu, with their closest rows of metal atoms 30° and 14° apart and strains of up to 1.4%. Other forms, in r²SCAN: 1.76 (0.02 J/m² higher). These values are for the TaN's ideal Ta face. The lowest form that we found with N moved out from beneath such a face (2 N at the upper face, where each plane has 9 sites) is 0.29 J/m² lower in r²SCAN (7% of that interface's work). Its resistance in fΩ m² is 2.13 in r²SCAN, 1.99 in PBEsol and 2.2 in LAK.", "r²SCAN": 1.62, "PBEsol": 1.59, "LAK": 1.62}, {"member": "W(110)", "note": "10:9:12 cells of W:TaN:Cu, with their closest rows of metal atoms 0° and 29° apart and strains of up to 4.1%. Other forms, in r²SCAN: 3.38 (0.03 J/m² higher). These values are for the TaN's ideal Ta face. The lowest form that we found with N moved out from beneath such a face (1 N at the lower face and 3 N at the upper face, where each plane has 9 sites) is 0.37 J/m² lower in r²SCAN (4% of the two interfaces' summed works). Its resistance in fΩ m² is 3.54 in r²SCAN, 3.21 in PBEsol and 3.81 in LAK.", "r²SCAN": 3.38, "PBEsol": 3.13, "LAK": 3.59}]}, {"quantity": "the work of adhesion (the least, where several interfaces were parted), in J/m²", "methods_and_checks": ["Plane-wave DFT, at 0 K, with the other methods as single points. Works of adhesion missed our lab check, on 12 similar pairs, nearly all with Cu. Clean cells at 0 K differed from the measurements, most of which were made hot, by 99% of their size on average (10 too high)."], "members": [{"member": "Cu(111)", "note": "13:9:13 cells of Cu:TaN:Cu, with their closest rows of metal atoms 14° apart and strains of up to 1.5%. These values are for the TaN's ideal Ta face. The lowest form that we found with N moved out from beneath such a face (2 N at the lower face and 2 N at the upper face, where each plane has 9 sites) is 0.63 J/m² lower in r²SCAN (8% of the two interfaces' summed works). Parting that form where it has such N takes 3.08 and 3.06 J/m² in r²SCAN, counted to bare TaN that keeps the moved N, and not to the ideal bare face, which mostly lies higher. That form also has the other twin and another number of atoms at a conductor's face.", "r²SCAN": 4.02, "PBEsol": 4.27, "RPBE": 3.26}, {"member": "Co(0001)"}, {"member": "Mo(110)", "note": "10:9:12 cells of Mo:TaN:Cu, with their closest rows of metal atoms 0° and 29° apart and strains of up to 3.8%. These values are for the TaN's ideal Ta face. The lowest form that we found with N moved out from beneath such a face (3 N at the lower face and 3 N at the upper face, where each plane has 9 sites) is 0.52 J/m² lower in r²SCAN (5% of the two interfaces' summed works). Parting that form where it has such N takes 4.36 and 2.51 J/m² in r²SCAN, counted to bare TaN that keeps the moved N, and not to the ideal bare face, which mostly lies higher.", "r²SCAN": 3.97, "PBEsol": 4.16, "RPBE": 3.21}, {"member": "Rh(111)", "note": "12:9:13 cells of Rh:TaN:Cu, with their closest rows of metal atoms 30° and 14° apart and strains of up to 1.2%. The TaN is partly rebuilt, with its atoms 0.2 Å from its crystal's sites on average, and up to 1.6 Å. These values are for the TaN's ideal Ta face. The lowest form that we found with N moved out from beneath such a face (3 N at the upper face, where each plane has 9 sites) is 0.41 J/m² lower in r²SCAN (10% of that interface's work). Parting that form where it has such N takes 2.42 J/m² in r²SCAN, counted to bare TaN that keeps the moved N, and not to the ideal bare face, which mostly lies higher. Some atoms of a conductor's face have also moved by over 1 Å in it.", "r²SCAN": 4.01, "PBEsol": 4.31, "RPBE": 3.28}, {"member": "Ru(0001)", "note": "12:9:13 cells of Ru:TaN:Cu, with their closest rows of metal atoms 30° and 14° apart and strains of up to 1.4%. These values are for the TaN's ideal Ta face. The lowest form that we found with N moved out from beneath such a face (2 N at the upper face, where each plane has 9 sites) is 0.29 J/m² lower in r²SCAN (7% of that interface's work). Parting that form where it has such N takes 3.09 J/m² in r²SCAN, counted to bare TaN that keeps the moved N, and not to the ideal bare face, which mostly lies higher.", "r²SCAN": 4.02, "PBEsol": 4.25, "RPBE": 3.27}, {"member": "W(110)", "note": "10:9:12 cells of W:TaN:Cu, with their closest rows of metal atoms 0° and 29° apart and strains of up to 4.1%. These values are for the TaN's ideal Ta face. The lowest form that we found with N moved out from beneath such a face (1 N at the lower face and 3 N at the upper face, where each plane has 9 sites) is 0.37 J/m² lower in r²SCAN (4% of the two interfaces' summed works). Parting that form where it has such N takes 5.91 and 2.54 J/m² in r²SCAN, counted to bare TaN that keeps the moved N, and not to the ideal bare face, which mostly lies higher.", "r²SCAN": 3.96, "PBEsol": 4.15, "RPBE": 3.2}]}]}